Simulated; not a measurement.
{"formula": "Cs2SO4", "space_group": "Pnma", "property": "point defect", "of": {"defect": "interstitial Li"}, "method": {"name": "HSE06 supercell at one k-point, with the atoms held where r²SCAN left them after a search in PBEsol, and corrected for its size", "program": "VASP 6.6.1, with our DFT code for the band gap and the permittivities, and pydefect 0.10.1 for the correction"}, "notes": ["Charges from +1 to −1 were calculated, in a supercell of 56 atoms whose images lie 10.4 Å apart. There, at one mean-value k-point, away from Γ, VASP relaxed seven defect structures with PBEsol, and then, with r²SCAN, the best at each charge that the defect held. A relaxation stops, often at its first step in the second functional, once it is predicted to gain under 4 meV more in the first or 8 meV in the second, and that gain is counted. One that runs out of steps may have up to 50 meV left. The size correction (after Kumagai and Oba) uses a static permittivity of 6.4 to 7.0 by axis.", "Only its likeliest places were calculated, so a lower one may have been missed. Only the nearest neighbours are listed, so longer bonds may be left out.", "The remaining notes are on the crystal's structure and ground state.", "The gap in r²SCAN is typically 20 to 30% too narrow, by our tests."], "caution": "Some of these results are doubtful; see the notes after them.", "structure": {"cell": {"a": 8.279, "b": 6.259, "c": 10.962}, "sites": [["Cs", "4c", 0.0121, 0.25, 0.1982], ["Cs", "4c", 0.3264, 0.25, 0.9086], ["S", "4c", 0.2587, 0.25, 0.5828], ["O", "4c", 0.2026, 0.25, 0.4536], ["O", "4c", 0.4376, 0.25, 0.5881], ["O", "8d", 0.1949, 0.056, 0.6448]], "relaxed_in": "r²SCAN", "starting_structure": "a measured one from the Crystallography Open Database"}, "values": {"host_band_gap_eV": 7.02, "stable_charges": [1, 0], "further_charges_may_be_stable": true, "transition_levels": [{"charges": "+1/0", "above_valence_band_eV": null, "below_conduction_band_eV": null}]}, "ground_state": {"method": "r²SCAN", "program": "our DFT code", "energy_above_hull_meV_per_atom": 0, "magnetic_order": "none"}, "notes_on_the_results": {"notes": ["VASP then ran HSE06 on two of the defect's structures and on the perfect cell, with the atoms held. Those are the states that were stable in r²SCAN or might become so, and the hybrid hasn't tested any other charge. The valence-band top is the perfect cell's highest level, moved by r²SCAN's step from its k-point to the true top, and the gap of 7.0 eV is HSE06's by our DFT code.", "As the Fermi level rises through the gap, the defect's charge goes from +1 to 0. (+1/0) isn't settled: at a charge of 0, the study in r²SCAN, with self-interaction taken out, traps its electron, and the hybrid binds it less than that study does, and by under 0.6 eV if at all, on a structure from that study. It isn't known whether the defect can turn negative.", "Counting from the valence-band top, the study from r²SCAN's energies, in the same gap, has (+1/0) at 4.93 eV. That study's energy at a charge of 0 isn't plain r²SCAN's, whose self-interaction tends to spread a carrier. The trapped electron's energy is taken from its orbital, as calculated in the same structure without that carrier.", "At a charge of +1, it has 4 O at 1.99 to 2.06 Å.", "With self-interaction taken out, the study in r²SCAN traps an electron 2.09 eV from the conduction-band bottom, at a charge of 0. Methods can differ by half an eV or more on such a carrier, even on one structure.", "These further numbers aren't settled. A state at a charge of 0 isn't counted, since a carrier is bound less than in r²SCAN with its self-interaction taken out. If it is counted, then by HSE06's own states, at +1 and 0, (+1/0) lies 0.39 eV below the conduction-band bottom.", "No starting structure put a second electron into the first one's distortion, so a state with two may lie lower than any here, which would deepen its level or add one.", "HSE06 often makes so wide a gap too narrow, by a few tenths of an eV or, in the widest, by over 2 eV, so levels may lie further from one edge or both than is given, and one just inside the true gap may be missed.", "The remaining notes are on the crystal's structure and ground state.", "Learned potentials relaxed some other structures of this formula and put them higher, and DFT didn't calculate them, so one may still be lower."], "on_the_method": {"known_error": "This sort of defect wasn't checked systematically, but donors' levels deeper than 0.1 eV were 0.3 eV from measured ones on average, and anion vacancies' 0.5 eV."}}, "run_times": {"this_property": ["Our DFT code, r²SCAN single point (28 atoms, 24 k-points): 21 s on 4 vCPUs (Intel Xeon).", "Our DFT code, HSE06 single point with band energies (28 atoms, 12 k-points, bands at 1 k-point): 99 s on 16 vCPUs (Intel Xeon).", "Our DFT code, r²SCAN single point with band energies (28 atoms, 54 k-points, bands at 4 k-points): 9 s on 16 vCPUs (AMD EPYC).", "Our DFT code, r²SCAN DFPT Γ-point phonons, permittivity and Born charges with their ground state (28 atoms, 24 k-points, further k-points of its own for the field's response): 76 s on 16 vCPUs (AMD EPYC).", "pydefect, finite-size charge corrections, 14 runs: 2 to 3 s each on 4 vCPUs, summing to 36 s.", "Its runs, timed or not, include those on the perfect crystal, and the semilocal search for the defect's structures."]}}